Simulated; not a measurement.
{"formula": "CaLa2FeO6", "space_group": "P-1", "property": "phonon spectrum", "method": {"name": "harmonic phonons by finite displacements in r²SCAN+U", "program": "The DFT code for the forces and phonopy 4.13 for the interpolation, with our own scripts for the force constants and sums", "known_error": "In our tests of r²SCAN on magnetic insulators, mostly with a U, the highest optical frequency at Γ, without any longitudinal shift, was typically 1% from the measured one and at worst 35% (17 crystals), and the entropy, which lacks the spins' part, up to 22% too low (4)."}, "notes": ["The force constants are from frozen waves at 8 distinct wavevectors, on a superlattice that is at least 11 Å across.", "The LO–TO splitting is from Born charges and ε∞ found by perturbation theory with PBEsol+U, on the crystal as relaxed in PBEsol+U, with a U of 3.5 eV on Fe, so the longitudinal modes and the highest frequency are less sure than the rest.", "The sums over the modes are given whether or not the crystal survives to each temperature, and leave out anharmonicity, thermal expansion and the spins' part.", "An instability between the calculated wavevectors could be missed, as could a weak one to a uniform strain.", "The Debye temperature is that of a Debye spectrum with the same mean frequency, and can lie far from the usual one, which rests on the sound waves.", "Wavevectors q are in the reciprocal axes of the conventional cell.", "The remaining notes are on the crystal's structure and ground state.", "The crystal's structure is within 0.1 Å of space group R-3.", "In our tests on oxides, the gap in r²SCAN with a U missed measured ones by 0.5 eV on average, and was about as often too wide as too narrow.", "r²SCAN+U can choose the wrong magnetic order, or give one to a crystal that really has none.", "With a U, an order of the d orbitals can distort a crystal far more than it really does."], "caution": "Some of these results are doubtful; see the notes after them.", "structure": {"cell": {"a": 5.545, "b": 5.576, "c": 5.586, "alpha": 62.3, "beta": 62.54, "gamma": 62.58}, "sites": [["Ca", "1a", 0, 0, 0], ["La", "2i", 0.2572, 0.2595, 0.2567], ["Fe", "1h", 0.5, 0.5, 0.5], ["O", "2i", 0.1862, 0.7135, 0.3575], ["O", "2i", 0.2831, 0.6428, 0.8155], ["O", "2i", 0.3598, 0.186, 0.7147]], "relaxed_in": "r²SCAN+U (U = 2.5 eV on Fe)", "starting_structure": "a calculated one from the Materials Project"}, "values": {"has_imaginary_modes": false, "highest_frequency_cm-1": 680, "optical_frequencies_at_gamma_cm-1": [91, 98, 109, 125, 161, 161, 177, 184, 269, 271, 276, 310, 313, 314, 360, 392, 396, 424, 427, 431, 439, 449, 535, 536, 552, 564, 674], "frequencies_at_zone_boundary_cm-1": {"q = (1/2, 1/2, 1/2)": [53, 67, 97, 106, 119, 121, 171, 176, 206, 206, 226, 252, 287, 288, 294, 321, 324, 347, 375, 396, 431, 437, 450, 454, 469, 535, 545, 552, 667, 668], "q = (1/2, 0, 0)": [54, 84, 86, 94, 97, 122, 145, 152, 157, 187, 235, 262, 265, 288, 292, 306, 328, 347, 356, 411, 418, 428, 462, 493, 496, 537, 541, 560, 661, 678], "q = (0, 0, 1/2)": [55, 83, 85, 95, 98, 126, 128, 148, 157, 187, 235, 260, 268, 290, 293, 304, 322, 339, 355, 380, 413, 431, 450, 492, 495, 544, 555, 557, 663, 677], "q = (0, 1/2, 0)": [57, 85, 89, 93, 95, 122, 142, 156, 158, 183, 235, 261, 264, 288, 289, 305, 322, 332, 358, 394, 410, 436, 444, 494, 500, 544, 546, 553, 665, 680], "q = (1/2, 1/2, 0)": [70, 78, 87, 89, 110, 136, 151, 158, 167, 168, 216, 258, 282, 283, 304, 324, 336, 339, 358, 360, 428, 451, 472, 489, 522, 536, 552, 589, 589, 666], "q = (0, 1/2, 1/2)": [72, 80, 90, 91, 111, 137, 154, 159, 165, 170, 220, 257, 277, 290, 303, 313, 316, 336, 362, 380, 424, 429, 447, 487, 494, 536, 560, 585, 603, 668], "q = (1/2, 0, 1/2)": [73, 78, 89, 90, 112, 134, 145, 159, 164, 173, 214, 258, 281, 284, 304, 317, 336, 341, 364, 374, 425, 452, 472, 491, 519, 533, 555, 585, 590, 665]}, "dispersion_cm-1": {"(ζ, 0, 0)": {"ζ = 0": [0, 0, 0, 91, 98, 109, 129, 161, 177, 184, 198, 271, 274, 277, 310, 314, 354, 360, 392, 396, 424, 427, 437, 449, 477, 535, 536, 563, 658, 674], "ζ = 1/4*": [47, 58, 77, 91, 102, 118, 140, 157, 162, 179, 199, 268, 278, 282, 299, 307, 335, 363, 367, 409, 418, 428, 454, 470, 490, 535, 540, 561, 660, 676], "ζ = 1/2": [54, 84, 86, 94, 97, 122, 145, 152, 157, 187, 235, 262, 265, 288, 292, 306, 328, 347, 356, 411, 418, 428, 462, 493, 496, 537, 541, 560, 661, 678]}, "(0, ζ, 0)": {"ζ = 0": [0, 0, 0, 91, 98, 109, 130, 161, 177, 184, 201, 269, 273, 278, 310, 313, 352, 360, 392, 396, 424, 430, 438, 449, 473, 535, 542, 553, 663, 674], "ζ = 1/4*": [46, 60, 77, 95, 98, 113, 140, 158, 164, 178, 200, 265, 278, 285, 297, 306, 337, 350, 372, 394, 411, 436, 447, 472, 488, 538, 545, 553, 664, 677], "ζ = 1/2": [57, 85, 89, 93, 95, 122, 142, 156, 158, 183, 235, 261, 264, 288, 289, 305, 322, 332, 358, 394, 410, 436, 444, 494, 500, 544, 546, 553, 665, 680]}, "(0, 0, ζ)": {"ζ = 0": [0, 0, 0, 91, 98, 109, 130, 161, 177, 184, 199, 269, 272, 278, 310, 313, 354, 360, 392, 396, 424, 430, 435, 449, 474, 535, 541, 558, 660, 674], "ζ = 1/4*": [46, 57, 75, 92, 102, 117, 141, 154, 160, 176, 199, 268, 279, 284, 295, 307, 337, 356, 366, 394, 415, 429, 450, 470, 487, 541, 546, 558, 661, 677], "ζ = 1/2": [55, 83, 85, 95, 98, 126, 128, 148, 157, 187, 235, 260, 268, 290, 293, 304, 322, 339, 355, 380, 413, 431, 450, 492, 495, 544, 555, 557, 663, 677]}}, "density_of_states": {"bin_width_cm-1": 40, "percent_of_modes": [1, 6, 11, 7, 8, 3, 6, 11, 6, 6, 7, 5, 5, 8, 2, 1, 5, 0]}, "mean_frequency_cm-1": 318, "mean_frequency_by_element_cm-1": {"Ca": 285, "La": 120, "Fe": 350, "O": 383}, "debye_temperature_of_the_mean_frequency_K": 609, "widest_gap_cm-1": 11, "branch_groups": [{"branches": 11, "range_cm-1": [0, 235], "kinetic_energy_percent": {"La": 50, "O": 35, "Fe": 10}}, {"branches": 14, "range_cm-1": [246, 522], "kinetic_energy_percent": {"O": 70, "Ca": 18}}, {"branches": 5, "range_cm-1": [529, 680], "kinetic_energy_percent": {"O": 87, "Fe": 11}}], "zero_point_energy_meV_per_atom": 59.1, "vibrational_free_energy_meV_per_atom": {"50 K": 59, "100 K": 57, "200 K": 46, "298 K": 27, "600 K": -69, "1000 K": -251}, "vibrational_entropy_J_per_K_mol_atoms": {"50 K": 1.9, "100 K": 6.1, "200 K": 14.8, "298 K": 22.1, "600 K": 37.5, "1000 K": 49.8}, "isochoric_heat_capacity_J_per_K_mol_atoms": {"50 K": 3.8, "100 K": 8.9, "200 K": 16.3, "298 K": 20.0, "600 K": 23.5, "1000 K": 24.4}, "isochoric_specific_heat_at_298_K_J_per_g_K": 0.426, "mean_on_site_force_constant_N_per_m": {"Ca": 212, "La": 163, "Fe": 483, "O": 164}, "rms_displacement_along_one_axis_at_298_K_Å": null, "rms_displacement_along_one_axis_at_0_K_Å": null, "rms_displacement_by_axis_at_298_K_Å": null}, "ground_state": {"method": "r²SCAN+U", "program": "dft", "energy_above_hull_meV_per_atom": 93, "magnetic_order": "antiferromagnetic"}, "notes_on_the_results": {"notes": ["No mode is imaginary at the wavevectors that were calculated. Between them the interpolation dips to 12i cm⁻¹ in a few modes, which is probably its own error.", "The optical frequencies at Γ are without the shift of the longitudinal modes, which takes none above the highest.", "The zone's boundary is listed only where a wave doubles the cell. The softest mode there has 62% of its kinetic energy on La and 32% on O. O moves furthest.", "The displacements are unsettled and may be far off, and the sums at 50 to 200 K are less sure than the rest, since they rest on the longest waves, which the interpolation makes too soft.", "The forces are those of its calculated antiferromagnetic order at 0 K.", "Its d or f orbitals are ordered, and how its modes split depends on which of their states the search found.", "The dispersion's lines are in the reciprocal axes of the conventional cell, and run from Γ up to the wave that doubles the primitive cell. A point with * is interpolated, which is least sure for the lowest branches, and can make a real mode imaginary. At ζ = 0 the longitudinal modes have their shift for that direction. Here the interpolation may well make the lowest modes too soft.", "The remaining notes are on the crystal's structure and ground state.", "The crystal's relaxation began in space group R-3 with 10 atoms in the primitive cell, and didn't keep that symmetry.", "Another structure of this formula, one from the Materials Project in space group P-1, lies 21 meV per atom below the crystal."]}, "run_times": {"this_property": ["r²SCAN+U single point, 151 runs (spin-polarised): from 39 s (20 atoms, 96 k-points) to 9.8 min (40 atoms, 48 k-points) on 16 vCPUs (Intel Xeon), summing to 5.7 h.", "PBEsol+U single point, 4 runs (20 atoms, spin-polarised): from 13 s (24 k-points, light settings) to 47 s (36 k-points) on 4 vCPUs (Intel Xeon), summing to 1.7 min.", "PBEsol+U single point (20 atoms, 160 k-points, spin-polarised): 48 s on 16 vCPUs (Intel Xeon).", "PBEsol+U search for the lowest filling of the orbitals, 2 runs (20 atoms, 12 k-points, spin-polarised, light settings): 30 s to 4.0 min each on 4 vCPUs (Intel Xeon).", "PBEsol+U relaxation (20 atoms, 36 k-points, spin-polarised, 6 steps): 18 s on 16 vCPUs (Intel Xeon).", "PBEsol+U single point with band energies, 2 runs (20 atoms, 160 k-points, spin-polarised): 43 s (bands at 144 k-points) and 48 s (bands at 45 k-points) on 16 vCPUs (Intel Xeon).", "PBEsol+U DFPT permittivity and Born charges with their ground state (20 atoms, 60 k-points, further k-points of its own for the field's response, spin-polarised): 5.4 min on 16 vCPUs (Intel Xeon).", "phonopy, phonon spectrum and thermal properties from given force constants (10 atoms): 5 s on 4 vCPUs (Intel Xeon).", "phonopy, phonon density of states from given force constants (10 atoms): 3 s on 4 vCPUs (Intel Xeon).", "phonopy, phonon dispersion from given force constants (10 atoms): 1 s on 4 vCPUs (Intel Xeon).", "Together these used 94 vCPU-hours."]}}